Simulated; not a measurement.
{"formula": "MnV2O6", "space_group": "C2/c", "property": "electronic permittivity and Born charges", "method": {"name": "HSE06 perturbation theory, with the ions held, on the structure from r²SCAN+U (U = 1.7 eV on Mn and 1 eV on V), in its magnetic order", "program": "dft", "known_error": "In our tests of HSE06 on 15 magnetic insulators, beside four in which it gave no value or didn't finish, the electronic permittivity was typically 6% from the measured one, and no crystal's mean error was much over 10%, except in two compounds of Eu, whose values were 20 and 51% too high."}, "notes": ["The indices and the reflectance, at normal incidence, hold well below the gap and above the vibrations, and the polarisability is by Clausius and Mossotti's relation. A single permittivity is a mean over directions, and the single index and the reflectance follow from the mean electronic permittivity. The principal indices are listed lowest first, and the birefringence is their spread.", "Tensors have x along a and y in the plane of a and b, and a Born tensor is that of the atom at its site's listed position, with a row for each direction of the field. An element's sites are numbered in the structure's order.", "The structure's stability wasn't tested in HSE06.", "The remaining notes are on the crystal's structure and ground state.", "In our tests on oxides of divalent Mn or Ni, the gap in r²SCAN with a U was mostly too narrow, by up to 1.8 eV.", "r²SCAN+U can choose the wrong magnetic order, or give one to a crystal that really has none."], "values": {"electronic_permittivity": 4.11, "refractive_index": 2.03, "principal_refractive_indices": [2.009, 2.02, 2.054], "birefringence": 0.045, "reflectance_below_the_gap": 0.115, "electronic_polarisability_Å3_per_formula_unit": 15.4, "electronic_permittivity_tensor": [[4.09, 0, 0.03], [0, 4.04, 0], [0.03, 0, 4.21]], "born_charges_e": [{"site": "Mn", "mean": 2.78, "tensor": [[3.18, 0, 0.35], [0, 2.84, 0], [0.25, 0, 2.32]]}, {"site": "V", "mean": 4.46, "tensor": [[3.71, 0.73, -0.65], [0.03, 4.13, -0.1], [-0.74, 0.28, 5.53]]}, {"site": "O1", "mean": -1.73, "tensor": [[-2.69, -0.38, -0.76], [-0.45, -1.03, 0.21], [-0.59, 0.02, -1.47]]}, {"site": "O2", "mean": -2.41, "tensor": [[-1.3, -0.8, 1.26], [-0.64, -1.51, 1.66], [1.28, 2.22, -4.41]]}, {"site": "O3", "mean": -1.71, "tensor": [[-1.31, -1.4, -0.02], [-0.86, -3.0, -0.04], [-0.08, -0.43, -0.81]]}]}, "structure": {"cell": {"a": 10.136, "b": 9.138, "c": 5.835, "beta": 110.81}, "sites": [["Mn", "4e", 0, 0.0896, 0.25], ["V", "8f", 0.2016, 0.4116, 0.244], ["O", "8f", 0.1206, 0.0765, 0.641], ["O", "8f", 0.1393, 0.4952, 0.9514], ["O", "8f", 0.1487, 0.24, 0.2211]], "relaxed_in": "r²SCAN+U (U = 1.7 eV on Mn and 1 eV on V)", "starting_structure": "a calculated one from the Materials Project"}, "ground_state": {"method": "r²SCAN+U", "program": "dft", "energy_above_hull_meV_per_atom": 0, "magnetic_order": "ferromagnetic"}, "run_times": {"this_property": ["HSE06 single point (18 atoms, 18 k-points, spin-polarised): 34 s on 16 vCPUs (Intel Xeon).", "HSE06 DFPT permittivity and Born charges with their ground state (18 atoms, 18 k-points, further k-points of its own for the field's response, spin-polarised): 2.9 min on 32 vCPUs (AMD EPYC).", "Together these used 1.7 vCPU-hours."]}}